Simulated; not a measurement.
{"step": "Mo(HN(CH3)2)(N(CH3)2)(NH2)* → Mo(N(CH3)2)(NH2)* + HN(CH3)2*", "face": "β-Mo₂N(001)", "about": "Part of a network of reactions for the thermal atomic layer deposition of Mo2N on itself. The slab was cut from the crystal at rev-vdW-DF2's lattice (a = 4.244, c = 7.987 Å), and is 10.3 Å thick, with its lowest 67% of atoms held and Mo and N outermost. In rev-vdW-DF2 it had the lowest surface energy of 12 endings with the film's own formula, of 8 low-index faces that aren't polar, each in its smallest cell. In rev-vdW-DF2's tests of this slab with Cl, CO and an adatom, a finer k-mesh than the energies' moved an energy of adsorption by up to 0.03 eV (1.3%), a wider cell (where the site was the same) by 0.01 eV (0.4%), and more held layers by 0.01 eV (0.6%), where the percentages are of those energies' mean size. In rev-vdW-DF2 3.5% of the bulk crystal's phonon modes are imaginary, down to 125i cm⁻¹, so it may distort, though this slab didn't. By that functional's static energies this ending would take up more N wherever the film is stable, so a lone fragment here binds to a face that would probably be partly covered. Vibrations are taken on a rigid slab, so by the reduced mass the stretch of a bond to one of its N, other than H's, can be a quarter or more too low. The film is taken to be this form of the crystal, though it may grow in another, or be amorphous.", "method": "Plane-wave PAW DFT in our DFT code. rev-vdW-DF2 made the structures and vibrations, from starts that learned potentials proposed, and r²SCAN+rVV10, optB88-vdW and RPBE are single points on those structures. optB88-vdW is close kin to rev-vdW-DF2, so their agreement shows little, and RPBE has no dispersion, so it binds large fragments too weakly. A star marks what is adsorbed. Each fragment is alone in its cell on a clean face, where a film that grows is crowded and rough. Energies are electronic, with no zero-point energy unless they say so. The slab is Mo72N36, with its lowest 72 atoms held, in a cell of 1.08 nm² by 30 Å, with a dipole correction. Its k-mesh is 2×2 shifted for structures and 3×3 shifted for energies, which are extrapolated from a Gaussian smearing of 0.2 eV. Each energy had a search for lower electronic states. rev-vdW-DF2's also tested for a magnet, and the other methods have spin only where it found one. Wavenumbers are with the slab held still, so by the reduced mass the stretch of a bond to one of its atoms is too low, by up to about half where that atom is much the lighter. Reactants and products are each at their lowest found, and apart, from runs that aren't among those timed here. Atoms count as bonded within 1.22 times the sum of their covalent radii plus 0.1 Å, and hollows of different stacking aren't told apart.", "search": "The learned potential PET-MAD began 18 scans and 40 guesses with the bonds half made, and refined the lowest, which it also tried at 24 other places. Another learned potential climbed from 32 copies of the lowest tops. DFT tried 2 of the lowest paths, and a lower one may exist. Moves between sites and conformers are taken to be faster than the step. One calculator jumped between all these structures, which is the likely cause of any warning on its trajectory's energy.", "known_errors": ["Against 15 barriers of small molecules on Ru, Rh, Ir and NiAl, derived from measurements (three are those of functionals that match molecular beams, one of them RPBE), the mean absolute error was 0.41 eV (46% of the mean size) in rev-vdW-DF2, 0.50 (55%) in r²SCAN+rVV10, 0.35 (39%) in optB88-vdW and 0.16 (18%) in RPBE. On average rev-vdW-DF2 put the 7 from the gas 0.56 eV (77%) too low, the 5 splittings on the surface 0.29 eV (31%) too low and the 3 recombinations 0.28 eV (22%) too high. In rev-vdW-DF2, 29 differences between them of over 0.2 eV (0.87 on average) were 58% off, and 86% had the right sign. So rev-vdW-DF2 missed our pass mark (0.2 eV and 25%, with differences under 50% off and 85% right in sign). RPBE met it. Trends between faces are barely tested. No measured case had a halogen, a precursor or a large ligand, or was on Mo or a silicide.", "In all 26 whole reactions that were checked against tabulated enthalpies (of metal halides, carbonyls and RuO₄), all four methods put the way from the gaseous precursor to the film too far uphill, by a mean 1.6 to 1.9 eV a molecule (47% to 57% of the mean size). Their spread doesn't show this error, and how it's shared among the steps is unknown.", "A random 162 steps were searched again on PET-MAD alone, about three times as hard and from another seed. In rev-vdW-DF2 its top was over 0.1 eV lower (about 14% of a typical barrier) in 24, and that much higher in 11. Only 10 of the lower ones were converged saddles that lead to the products, and those were at most 0.5 eV lower.", "As a test of the program alone, VASP made r²SCAN+rVV10 single points on the same structures for 1099 steps of smaller fragments without spin. Its barriers differed from our DFT code's by a mean 0.004 eV (0.6% of their mean size), and by at most 0.03."], "outcome": "On the lowest proposed path DFT couldn't converge this step's saddle, so the barrier is only an estimate, which may be too high or too low. The top is no stationary point: DFT relaxed it with its reacting coordinates held where PET-MAD's path was highest, and with springs on any other bond within the adsorbate that was about to part. ", "reaction_energy_eV": {"rev-vdW-DF2": -0.21, "r²SCAN+rVV10": -0.19, "optB88-vdW": -0.22, "RPBE": -0.06, "range": "0.16 eV, 94% of their mean size (0.03 eV without RPBE)", "signs": "agree"}, "in_rev-vdW-DF2": {"apart": {"Mo(HN(CH3)2)(N(CH3)2)(NH2)*": "Mo to 4 Mo; N to 1 Mo (×2)", "Mo(N(CH3)2)(NH2)*": "Mo to 4 Mo; N to 1 Mo (×2)", "HN(CH3)2*": "N to 1 Mo"}, "at_the_top": {"bonds_to_the_slab_Å": {"Mo1–Mo(s)": [2.39, 2.79, 2.81, 2.83], "N16–Mo(s)": [2.22], "N21–Mo(s)": [2.16]}, "own_bonds_Å": {"C2–N6": 1.46, "N6–C8": 1.46, "Mo1–N16": 2.12, "C12–N16": 1.48, "N16–C17": 1.47, "Mo1–N21": 2.08}, "bader_charge_e": -0.35, "bader_charges_e": {"Mo1": 0.68, "C2": 0.33, "N6": -0.99, "C8": 0.34, "C12": 0.29, "N16": -1.09, "C17": 0.29, "N21": -1.18}, "work_function_eV": {"clean": 4.15, "with_it": 3.17}, "d_band_centre_of_the_bonded_atoms_when_clean_eV": -0.3, "largest_move_of_a_slab_atom_Å": 0.21, "wavenumbers_cm-1": "42i 50 53 72 94 100 106 131 136 153 171 198 208 235 244 274 284 290 309 390 391 446 515 526 591 690 695 797 898 920 1001 1001 1056 1060 1097 1110 1132 1148 1191 1220 1365 1385 1389 1409 1413 1418 1419 1427 1435 1435 1441 1456 1459 1474 2835 2845 2857 2861 2901 2903 2950 2965 2993 3010 3020 3047 3296 3304 3391"}}, "run_times": ["a search for a fragment's poses with the learned potential PET-MAD (131 atoms): 936 s on 16 vCPUs (Intel Xeon).", "a search for a step's saddles with the learned potential PET-MAD (131 atoms): 2,249 s on 16 vCPUs (Intel Xeon).", "rev-vdW-DF2 search for a saddle and its ends in our DFT code, with the learned potential PET-MAD choosing the steps, 2 runs (131 atoms): 1,578 to 4,741 s each on 16 vCPUs (AMD EPYC, Intel Xeon).", "rev-vdW-DF2 relaxation of a slab in our DFT code (108 atoms): 56 s on 16 vCPUs (AMD EPYC).", "rev-vdW-DF2 single point on a slab in our DFT code, with a search for lower electronic states, 3 runs (108 to 131 atoms): 44 to 1,777 s each on 16 vCPUs (AMD EPYC, Intel Xeon).", "r²SCAN+rVV10 single point on a slab in our DFT code, with a search for lower electronic states, 2 runs (108 to 131 atoms): 206 to 676 s each on 16 vCPUs (AMD EPYC, Intel Xeon).", "optB88-vdW single point on a slab in our DFT code, with a search for lower electronic states, 2 runs (108 to 131 atoms): 107 to 227 s each on 16 vCPUs (Intel Xeon).", "RPBE single point on a slab in our DFT code, with a search for lower electronic states, 2 runs (108 to 131 atoms): 61 to 260 s each on 16 vCPUs (AMD EPYC, Intel Xeon).", "searches for saddles and their ends with a learned potential, and not DFT (131 atoms): 29 s on one shared H100.", "rev-vdW-DF2 force constants of an adsorbate by finite differences in our DFT code, 4 runs (131 atoms): 802 to 5,032 s each on 16 vCPUs (Intel Xeon)."]}